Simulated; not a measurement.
{"formula": "MgRu2Zn", "space_group": "P4mm", "property": "band gap", "method": {"name": "HSE06, without phonons or spin–orbit coupling", "program": "our DFT code", "known_error": "In our tests HSE06 closed several narrow gaps, of up to 0.3 eV, and an optical one of 0.75 eV. A zero can also be false where the real crystal has a lower symmetry."}, "structure": {"cell": {"a": 2.93, "c": 6.751}, "sites": [["Mg", "1a", 0, 0, 0], ["Ru", "1a", 0, 0, 0.4898], ["Ru", "1b", 0.5, 0.5, 0.2609], ["Zn", "1b", 0.5, 0.5, 0.7237]], "relaxed_in": "r²SCAN", "starting_structure": "a calculated one from the Alexandria database"}, "values": {"band_gap_eV": 0.0}, "ground_state": {"method": "r²SCAN", "program": "our DFT code", "energy_above_hull_meV_per_atom": 89, "band_gap_eV": 0.0, "magnetic_order": "none"}, "repeats": [{"of": "relaxation and ground state", "report": ["VASP relaxed MgRu₂Zn again in r²SCAN, from our DFT code's structure but with its own starting spins, with VASP's own PAW files and energies of the elements. Our DFT code's values are in brackets.", "It has space group P4mm, with a = 2.931 Å (2.930 Å), c = 6.737 Å (6.751 Å), and no atom shifted by more than 0.005 Å within the cell.", "Formation energy: −0.053 eV per atom (−0.049).", "Volume: 14.47 Å³ per atom (14.49).", "Gap in HSE06: 0.00 eV (0.00).", "Gap in r²SCAN: 0.00 eV (0.00)."], "run_times": {"this_calculation": ["The learned potential PET-OMat, finite-difference Hessian to precondition DFT's relaxation, 2 runs (4 atoms): 8 to 9 s each on 4 vCPUs (Intel Xeon).", "Our DFT code, HSE06 single point with band energies (4 atoms, 75 k-points, bands at 3 k-points): 11 s on 16 vCPUs (Intel Xeon)."]}}], "run_times": {"this_property": ["Our DFT code, HSE06 single point with band energies (4 atoms, 324 k-points, bands at 7 k-points): 24 s on 16 vCPUs (Intel Xeon)."]}}